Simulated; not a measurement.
{"formula": "Ag2ZnGa3", "space_group": "Pmm2", "property": "Bader charges", "method": {"name": "r²SCAN, with Bader's analysis of the density", "program": "our DFT code", "known_error": "In our tests on over 100 crystals, our DFT code's and VASP's mean charges of an element differed by 0.01 e in the median, and by about 0.3 e at most, in perchlorates, where our DFT code's match a calculation with all the electrons."}, "notes": ["A Bader charge is not an oxidation state: in a salt it's usually smaller, and in an alloy it also counts how the atoms share the space.", "Our own script averages the atoms' charges, and gives any maximum of the density on a bond between two like atoms of a non-metal or metalloid to those atoms.", "Electrons between the atoms, as in an electride, count as an atom's unless the density has a maximum there."], "values": {"mean_charges_e": {"Ag": -0.14, "Zn": 0.13, "Ga": 0.05}, "mean_basin_volumes_Å3": {"Ag": 18.4, "Zn": 14.3, "Ga": 17.7}}, "structure": {"cell": {"a": 2.795, "b": 4.243, "c": 8.806}, "sites": [["Ag", "1a", 0, 0, 0], ["Ag", "1b", 0, 0.5, 0.4333], ["Zn", "1c", 0.5, 0, 0.307], ["Ga", "1c", 0.5, 0, 0.6156], ["Ga", "1d", 0.5, 0.5, 0.1286], ["Ga", "1d", 0.5, 0.5, 0.8023]], "relaxed_in": "r²SCAN", "starting_structure": "a calculated one from the Alexandria database"}, "ground_state": {"method": "r²SCAN", "program": "our DFT code", "energy_above_hull_meV_per_atom": 138, "magnetic_order": "none"}, "run_times": {"this_property": ["Our DFT code, r²SCAN single point with Bader charges (6 atoms, 832 k-points): 68 s on 4 vCPUs (Intel Xeon)."]}}